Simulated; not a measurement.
{"defect": "a vacancy of O", "place": "5.7 Å from the electrode's outer plane at interface 2, in the amorphous Al₂O₃", "stack": "amorphous Al₂O₃ between Mo(110) electrodes", "series": ["A vacancy of O, in a stack of amorphous Al₂O₃ between Mo(110) electrodes, by its depth"], "model": "The clean cell has 245 atoms and an area of 112 Å², with sides of 10.3 and 10.9 Å. It repeats the electrode and the oxide with no vacuum, so it's a shorted capacitor with two interfaces, whose outer planes of metal are 18.4 Å apart. The electrode is 5 atomic planes of bcc Mo(110). It has r²SCAN's lattice. The oxide has its exact formula, with no further oxygen for the electrode. So thin a glass lies partly in layers along the electrodes. The learned potential PET-MAD melted the oxide and cooled it over 19 ps to its bulk's density, with springs that kept the electrode whole and the layers from mixing. r²SCAN took the lowest of 3 such stacks, moved oxygen between its faces and its middle to let out a frozen charge, tried 56 local disturbances on it (none of the last round lowered it by over 0.06 eV), and relaxed its atoms and period. It is one model, and a real interface has many structures. A barrier comes from a straight line through the oxide's inner potentials, extended towards the metal, though in a glass they can bend. ", "method": "Plane-wave PAW DFT, with waves that fade out about a cutoff of 510 eV and end at 561, a shifted 2×2×1 k-mesh and 0.2 eV of Gaussian smearing, extrapolated to none. The meta-GGA r²SCAN and the screened hybrid HSE06 each relaxed all the atoms, and the meta-GGA LAK is a single point on r²SCAN's structures. Each functional's last run had a search for lower electronic states, and a free spin unless a note says otherwise. A hybrid gives the oxide the widest gap of these, and is the least suited to the metal. The learned potential PET-MAD relaxed 12 starts at this site. r²SCAN relaxed 4 of the resulting forms and the unrelaxed site, and then the lowest with its ions moved as for a higher and a lower charge. HSE06 began from r²SCAN's lowest, from any near rival of another charge, from the unrelaxed site, and with those moves if a level lay near the Fermi level. Before r²SCAN's lowest form was chosen, another learned potential relaxed 64 distortions of the best so far, which gave no new form to try. The lattice is the clean stack's. Every formation energy includes r²SCAN's step to a 4×4×1 mesh, which is +0.00 eV. The oxide's band edges are its bulk's in the same functional, lined up by the potential at its inner atoms. A glass's lie in the tails of its bands. The cell is neutral, so any charge on the defect comes from the electrodes, whose Fermi level sets it. Every value is for this cell's 8.9 × 10¹³ defects per cm², with no correction to a lone defect. Inside the oxide that density favours smaller charges, lowers a positive defect's levels and raises a negative one's. No value has vibrations or temperature.", "known_errors": "Against 10 measured barriers for electrons, in stacks with stoichiometric interfaces, HSE06 was 1.34 eV off on average (42% of their size), mostly too low. That failed our check, as it did no better between like cases than predicting no change. Against 8 measured barriers for electrons, in stacks with oxidised interfaces, HSE06 was 0.80 eV off on average (25% of their size), mostly too low. That failed our check, as it did no better between like cases than predicting no change. A defect's shift of the barrier had the measured sign in 9 of 9 cases in HSE06, as a median over sites, though 7 of those medians were under 0.1 eV. No formation energy or size of a shift was checked. Where this model's barriers differ from a real gate's, a defect inside the oxide can take another charge there, and its energy differs by about its charge times that. In r²SCAN, doubling the cell's area (at one k-point) lowered the formation energies of charged defects inside the oxide by 0.07 to 0.21 eV in HfO₂ (four cases, averaging 3.5% of their mean size) and by 0.4 to 0.5 eV in SiO₂ (three, 23%). It moved two in amorphous Al₂O₃ by −0.1 and +0.7 eV, the second of which had rebuilt the small cell's glass, and two at an interface by up to 0.06 eV. A harder search, from other random starts, agreed within 0.02 eV in 22 of 23 sampled cases, and lowered one O vacancy in a glass by 1.4 eV (23%). Both used only PET-MAD. Further starts from another learned potential lowered 5 of 50 cases by over 0.1 eV, by a median of 0.4 eV (19%) and up to 4.8, and the method says whether this case had those. No search annealed, so a lower form can still be missed, above all in a glass.", "notes": ["In HSE06 and r²SCAN the bonding also changed over 5 Å from the defect (Mo13–O137 and Mo1–O137), which is particular to this model, and the bands' shifts include that dipole.", "In LAK the program warned that some Bader basins are unstable, as they can be in a metal, so those atoms' charges are less sure."], "conventions": "A formation energy exchanges atoms with O₂ molecules. Edges and peaks count from the Fermi level, and the near atoms' places from the defect, with z rising through the oxide from interface 1 to 2. The barrier runs from the Fermi level to the oxide's conduction edge, and HSE06's is for its own relaxed stack. The bands' shift fades towards a far electrode because the two are shorted. A peak is one in the density of Kohn–Sham states on the oxide's atoms near the defect, between −5 and +2.8 eV, and isn't a charge transition level. An orbital of both spins that lay wholly on those atoms would count as two states. The defect's charge state counts from the clean site, and is inferred from the count of electrons, the spin and the electrode's gain of Bader electrons, where those agree. Other charge states are given if they were found within 0.7 eV in r²SCAN, or 0.35 in HSE06. The electrode's gain is a tenth to four fifths of the charge, since the oxide's polarisation offsets part of it, and its outer layer can take part. The energy of moving this site's O atom elsewhere is the vacancy's formation energy plus that of the O in its new place, in a separate cell with r²SCAN's structure, so the two don't interact. A negative scavenging energy means that the electrode's interior would take it. An O that is added at the interface often takes another's site and pushes that one along it or into the oxide, so its energy depends on this model's structure.", "the_site_in_the_clean_stack_in_r²SCAN": [{"atom": "O163", "bonds_angstrom": ["Al 1.68", "Al 1.72"], "bader_charge": -1.69}], "formation_energy_eV": {"HSE06": 5.58, "LAK": 5.82, "r²SCAN": 5.88}, "inferred_charge_state": {"HSE06": "0", "LAK": "0", "r²SCAN": "0"}, "scavenging_energies_eV": {"between the electrode's inner atoms": {"HSE06": 5.18, "LAK": 5.14, "r²SCAN": 5.12}}, "moving_its_O_to_the_nearer_interface_eV": {"HSE06": 1.86, "LAK": 1.99, "r²SCAN": 1.98}, "electron_barrier_of_the_clean_interface_eV": {"HSE06": 1.75, "LAK": 1.45, "r²SCAN": 1.39}, "agreement_of_the_functionals": {"formation_energy": "the same sign in all, with a spread of 0.30 eV, or 5% of its mean size"}, "relaxed_structure": {"HSE06": {"bonds_angstrom": {"Al209": {"O145": 1.81, "O205": 1.84, "O101": 1.91, "Al245": 2.74}, "Al245": {"O82": 1.84, "O241": 1.85, "O172": 1.98, "O214": 1.98, "Al209": 2.74}}, "distances_across_the_vacancy_angstrom": {"Al209–Al245": {"now": 2.74, "clean": 3.3}}, "new_bonds_between_host_atoms_angstrom": {"Mo13–O137": 2.14, "O99–Al159": 2.08, "O166–Al244": 2.1, "Al209–Al245": 2.74}, "broken_bonds_angstrom": {"Mo1–O137": 2.88}, "largest_move_of_a_host_atom_angstrom": {"within 5 Å": 0.39, "beyond": 0.7}, "near_atoms_angstrom": {"Al209": [0.89, 0.84, 0.55], "Al245": [-1.48, -0.05, -0.5], "O82": [-1.1, -1.64, -1.33], "O101": [2.6, -0.01, 0.39], "O205": [0.82, 2.55, -0.12], "O91": [0.15, 1.17, -2.55], "O241": [-2.45, 1.37, 0.18], "O145": [1.04, 1.4, 2.27], "O121": [1.05, -1.1, 2.51], "O214": [-2.68, -1.09, 0.69], "Al131": [0.24, -2.83, -1.16], "O87": [1.26, -1.74, -2.31], "Al100": [1.4, -0.07, -2.84], "O172": [-2.55, 0.17, -2.16], "Al219": [0.21, 2.81, -1.8], "Al108": [0.29, 0.3, 3.5], "Al157": [2.76, -0.67, 2.1]}}, "r²SCAN": {"bonds_angstrom": {"Al209": {"O145": 1.81, "O205": 1.84, "O101": 1.91, "Al245": 2.73}, "Al245": {"O82": 1.84, "O241": 1.85, "O214": 1.99, "O172": 2.0, "Al209": 2.73}}, "distances_across_the_vacancy_angstrom": {"Al209–Al245": {"now": 2.73, "clean": 3.28}}, "new_bonds_between_host_atoms_angstrom": {"Mo13–O137": 2.21, "O99–Al159": 2.11, "Al209–Al245": 2.73}, "broken_bonds_angstrom": {"Mo1–O137": 2.7}, "largest_move_of_a_host_atom_angstrom": {"within 5 Å": 0.37, "beyond": 0.55}}}, "other_minima_without_the_electronic_search": {"HSE06": [{"eV_higher": 0.04}]}, "electrons": {"HSE06": {"oxide_edges_nearest_the_defect_in_the_clean_stack_eV": {"valence": -3.67, "conduction": 1.77}, "those_edges_as_the_layer_of_defects_shifts_them_eV": {"valence": -3.74, "conduction": 1.7}, "peaks_that_it_adds_in_that_gap": [{"eV": -1.94, "state": "filled", "states_on_the_near_atoms": 1.7, "mostly_on": ["Al209", "Al245"]}], "bader_electrons_gained_by_the_electrode": 0.0, "bader_charges": {"Al209": 1.29, "Al245": 2.32}, "their_changes_from_the_clean_stack": {"Al209": -1.28, "Al245": -0.26}, "spin_on_the_near_atoms_muB": 0.0, "shift_of_the_oxide's_bands_eV_by_distance_from_that_interface": {"4 Å": -0.02, "7 Å": -0.04, "10 Å": -0.06, "12 Å": -0.04, "15 Å": -0.02}}, "LAK": {"oxide_edges_nearest_the_defect_in_the_clean_stack_eV": {"valence": -2.99, "conduction": 1.5}, "those_edges_as_the_layer_of_defects_shifts_them_eV": {"valence": -3.05, "conduction": 1.43}, "peaks_that_it_adds_in_that_gap": [{"eV": -1.72, "state": "filled", "states_on_the_near_atoms": 1.8, "mostly_on": ["Al209", "Al245"]}], "bader_electrons_gained_by_the_electrode": 0.02, "bader_charges": {"Al209": 1.23, "Al245": 2.37}, "their_changes_from_the_clean_stack": {"Al209": -1.36, "Al245": -0.23}, "spin_on_the_near_atoms_muB": 0.0, "shift_of_the_oxide's_bands_eV_by_distance_from_that_interface": {"4 Å": -0.02, "7 Å": -0.06, "10 Å": -0.03, "12 Å": -0.02, "15 Å": -0.01}}, "r²SCAN": {"oxide_edges_nearest_the_defect_in_the_clean_stack_eV": {"valence": -2.95, "conduction": 1.42}, "those_edges_as_the_layer_of_defects_shifts_them_eV": {"valence": -3.02, "conduction": 1.36}, "peaks_that_it_adds_in_that_gap": [{"eV": -1.61, "state": "filled", "states_on_the_near_atoms": 1.7, "mostly_on": ["Al209", "Al245"]}], "bader_electrons_gained_by_the_electrode": 0.0, "bader_charges": {"Al209": 1.28, "Al245": 2.33}, "their_changes_from_the_clean_stack": {"Al209": -1.3, "Al245": -0.26}, "spin_on_the_near_atoms_muB": 0.0, "shift_of_the_oxide's_bands_eV_by_distance_from_that_interface": {"4 Å": -0.02, "7 Å": -0.06, "10 Å": -0.04, "12 Å": -0.02, "15 Å": -0.01}}}, "run_times": ["search of the defect's forms with the learned potential PET-MAD, 3 runs (244 to 246 atoms): 168 to 366 s each on 16 vCPUs (AMD EPYC, Intel Xeon).", "relaxation with r²SCAN, 25 runs (244 to 246 atoms): 64 to 1,086 s each on 16 vCPUs (AMD EPYC, AMD EPYC 9R45, Intel Xeon, Intel Xeon 6975P-C, Intel Xeon Platinum 8488C).", "single point with r²SCAN, 8 runs (244 to 246 atoms): 315 to 1,305 s each on 16 vCPUs (AMD EPYC, Intel Xeon).", "relaxations with a learned potential, and not DFT, 3 runs (244 to 246 atoms): 9 to 17 s each on one shared H100.", "single point with HSE06, 4 runs (245 to 246 atoms): 130 to 172 s each on one H200.", "relaxation with HSE06 (245 atoms): 34 s on one H200.", "relaxation with HSE06, 3 runs (244 to 245 atoms): 26 to 47 s each on one H100.", "single point with HSE06 (244 atoms): 148 s on one H100.", "single point with LAK, 4 runs (244 to 246 atoms): 856 to 2,263 s each on 16 vCPUs (AMD EPYC, Intel Xeon).", "survey of an interstitial's places with the learned potential PET-MAD, 2 runs (246 atoms): 113 to 228 s each on 16 vCPUs (AMD EPYC).", "single point with PBEsol, 3 runs (245 to 246 atoms): 399 to 832 s each on 16 vCPUs (AMD EPYC, Intel Xeon)."]}